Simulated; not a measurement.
{"defect": "interstitial Ge", "place": "0.2 Å into the Si₀.₇₅Ge₀.₂₅ from interface 1, the (001) interface of Si₀.₇₅Ge₀.₂₅ under Si", "stack": "Si₀.₇₅Ge₀.₂₅ on Si(001)", "series": ["interstitial Ge in a stack of Si₀.₇₅Ge₀.₂₅ on Si(001), by its depth at interface 1, the (001) interface of Si₀.₇₅Ge₀.₂₅ under Si"], "model": "The clean cell has 240 atoms and is 12.2 × 12.2 Å in the plane. It repeats 17 Å of Si₀.₇₅Ge₀.₂₅ and 16 Å of Si, with no vacuum. The cell is a coherent (001) superlattice of 17 Å of Si₀.₇₅Ge₀.₂₅ and 16 Å of Si, with Si's r²SCAN lattice constant in the plane (a = 5.444 Å). The Si₀.₇₅Ge₀.₂₅ is compressed by 0.9%. The alloy is quasi-random, with nearly its mean composition in each plane, and its band edges are those of a small cell that was chosen to match larger random ones'. It was built from the ideal lattices, and r²SCAN relaxed its atoms and, with the alloy ordered, its period.", "method": "Plane-wave PAW DFT in our DFT code, with waves that fade out about a cutoff of 510 eV and end at 561, the one k-point (¼, ¼, ¼) and 0.01 eV of Gaussian smearing. The meta-GGA r²SCAN and the screened hybrid HSE06 each relaxed all the atoms, at a fixed lattice. The learned potential PET-MAD, which knows no charge, relaxed 68 starts near this site and proposed 26 forms. Rough neutral single points, and then the relaxed states' orbitals, suggested which charges could be stable with the Fermi level between about -0.3 and 1.1 eV on HSE06's scale below. No charge past ±4 was tried, nor past ±2 in a cell that differs from the clean one only by an O atom or an added H. r²SCAN relaxed the likeliest forms, and some that were built by rule, with the charge +2, +1, 0, −1 or −2. In each charge that it held, it also relaxed any new form among the lowest two that another learned potential found from those forms and 32 or more distortions. That search had two rounds, whose starts and forms are counted together, repeats included. The second had more and other distortions, and handed up to twice as many forms to r²SCAN. HSE06 relaxed the lowest of them and further starts, with the charge +2, +1, 0, −1 or −2. Each charge's lowest state was then solved again, in every functional, with a free spin and a search for lower electronic states. A charge counts only if it stays at the defect. Its periodic images are removed by this study's own solution of Komsa and Pasquarello's model, with a Gaussian charge and a fitted dipole between layers of calculated permittivity, lined up at the far atoms. As a check, HSE06 relaxed each state again in a cell of twice the area, without that search. A layer's band edges are calculated apart, in the same functional on a k-mesh, and lined up by the potential at its inner atoms. They are the bulk material's, and lack a thin layer's confinement, though a monolayer's are those of the lone sheet. A crystal's have r²SCAN's shift from spin–orbit coupling, which nothing else has, and a glass's lie in the tails of its bands. No energy has vibrations or temperature.", "known_errors": "Against 10 measured levels of dangling bonds at Si and SiC under SiO₂, HSE06 was 0.58 eV off on average (28% of the gap). That failed our check, as it did no better between like cases than predicting no change. On Si its +1/0 levels were on average 0.31 eV too low (28%), and its 0/−1 levels 0.13 eV too high (12%). On SiC those of a C adatom over a second-layer C, which may not be the measured centre, were 2.01 eV too high (62%). Against 46 measured levels of main-group defects in bulk crystals, placed in the middle of such stacks' channels, HSE06 gave a value for 43, and was 0.13 eV off on average (7% of the gap). That missed our marks, but beat predicting no change between like cases. Against 24 measured levels of transition metals placed likewise, HSE06 was 0.18 eV off on average (13% of the gap). That passed our check. Against 7 measured valence offsets of heterojunctions, HSE06 was 0.12 eV off on average (23% of their size). That missed our marks, but beat predicting no change between like cases. HSE06's isotropic hyperfine couplings were a median of 22% from 9 measured ones. That missed our marks, but beat predicting no change between like cases. This stack's HSE06 barrier for holes from Si₀.₇₅Ge₀.₂₅ into Si, as a mean over its interfaces, is 0.04 eV (21%) over the median of 4 laboratories' measurements. A 4×4 k-mesh moved r²SCAN's formation energies of seven defects by up to 0.03 eV (about 1%) in a stack on Si that is 12 Å wide, and a Si vacancy's by 0.18 eV (about 5%) in one of 11 Å. The search for forms had one round unless the method says two, and it can miss a lower one, above all in a glass. After one round, a harder search put some charge over 0.1 eV lower in r²SCAN in 18 of 70 random defects, by 0.55 eV on average (19% of those formation energies) and up to 1.3. After two, a third round did so in 8 of 50 others, by 0.47 eV on average (23% of those formation energies) and up to 1.0. A state with fewer than two unpaired electrons had our DFT code's light search for lower electronic states, and its standard one lowered none of 180 such states. In 139 defects, VASP's r²SCAN levels on the same structures differed by 0.02 eV on average (0.8% of the first layer's HSE06 gap).", "notes": ["In HSE06 these atoms have left their sites in the clean stack, by up to 2.5 Å: in charge +2 and +1, Si117. The energies and levels of such a charge include that rearrangement.", "In charge +1 the atoms ended in different forms in HSE06 and r²SCAN, so part of their difference is one of structure.", "In HSE06's charge +2 and +1 the added atom has pushed one of the stack's own over 2 Å away. The place given is the added atom's, and the trap may lie several Å from it."], "conventions": "Edges, levels and orbitals count from each functional's own valence edge of Si₀.₇₅Ge₀.₂₅, where that layer comes nearest to the defect. A formation energy has the Fermi level there, and exchanges atoms with Ge. A solid element has its r²SCAN structure, a dense k-mesh, and no spin unless it's Cr, Mn, Fe, Co or Ni. Atoms keep their numbers in the clean stack. The near atoms' places count from the defect's centre, with z across the layers. Each is at its periodic image nearest that, so a bond may cross the cell's edge. An IAO charge is an atom's charge in our DFT code's intrinsic atomic orbitals. A distortion includes any shift of whole layers against each other, which so small a cell can exaggerate.", "band_edges_eV": {"HSE06": {"Si₀.₇₅Ge₀.₂₅": {"valence": 0.0, "conduction": 0.91}, "Si": {"valence": -0.26, "conduction": 0.86}}, "HISS": {"Si₀.₇₅Ge₀.₂₅": {"valence": 0.0, "conduction": 1.17}, "Si": {"valence": -0.28, "conduction": 1.12}}, "TASK": {"Si₀.₇₅Ge₀.₂₅": {"valence": 0.0, "conduction": 0.83}, "Si": {"valence": -0.25, "conduction": 0.75}}, "r²SCAN": {"Si₀.₇₅Ge₀.₂₅": {"valence": 0.0, "conduction": 0.57}, "Si": {"valence": -0.24, "conduction": 0.52}}, "G₀W₀ from HSE06, in the bulk crystal, on HSE06's scale, with no like correction to the defect's levels": {"known_error": "G₀W₀'s edges aren't shown to be better than the hybrids'. It has no vertex terms or vibrations, its gap of Si is 1.41 eV, or 26% over the 1.12 measured at room temperature, and a start from r²SCAN made seven crystals' gaps 6 to 15% narrower.", "Si₀.₇₅Ge₀.₂₅": {"valence": -0.55, "conduction": 0.62}, "Si": {"valence": -0.81, "conduction": 0.6}}}, "lowest held charges as the Fermi level rises through the gap of Si₀.₇₅Ge₀.₂₅": {"HSE06": ["+2", "0", "−1"], "HISS": ["+2", "0", "−1"], "TASK": ["+2", "0", "−1"], "r²SCAN": ["+2", "0"]}, "charge_transition_levels": [{"charges": "+2/+1", "eV": {"HSE06": 0.5, "HISS": 0.64, "TASK": 0.33, "r²SCAN": 0.26}, "against Si₀.₇₅Ge₀.₂₅": {"in the gap": ["HSE06", "HISS", "TASK", "r²SCAN"]}, "in_HSE06": {"both_charges_can_be_the_lowest": false, "mass_weighted_distortion_angstrom_root_u": 3.0, "note": "The two charges differ in their bonds, so the distortion and any relaxation energy include that rebonding, which may have a barrier.", "from the edges of Si₀.₇₅Ge₀.₂₅, eV": {"over_valence": 0.5, "under_conduction": 0.41}, "from the edges of Si, eV": {"over_valence": 0.77, "under_conduction": 0.36}, "at the fixed atoms of charge +1": {"vertical_level_eV": 0.18, "relaxation_energy_eV": 0.32}, "eV in a cell of twice the area": 0.51}}, {"charges": "+2/0", "eV": {"HSE06": 0.35, "HISS": 0.5, "TASK": 0.21, "r²SCAN": 0.19}, "against Si₀.₇₅Ge₀.₂₅": {"in the gap": ["HSE06", "HISS", "TASK", "r²SCAN"]}, "in_HSE06": {"both_charges_can_be_the_lowest": true, "mass_weighted_distortion_angstrom_root_u": 24.1, "note": "The two charges differ in their bonds, so the distortion and any relaxation energy include that rebonding, which may have a barrier.", "from the edges of Si₀.₇₅Ge₀.₂₅, eV": {"over_valence": 0.35, "under_conduction": 0.56}, "from the edges of Si, eV": {"over_valence": 0.62, "under_conduction": 0.51}, "eV in a cell of twice the area": 0.36}}, {"charges": "+1/0", "eV": {"HSE06": 0.2, "HISS": 0.35, "TASK": 0.09, "r²SCAN": 0.12}, "against Si₀.₇₅Ge₀.₂₅": {"in the gap": ["HSE06", "HISS", "TASK", "r²SCAN"]}, "in_HSE06": {"both_charges_can_be_the_lowest": false, "mass_weighted_distortion_angstrom_root_u": 23.5, "note": "The two charges differ in their bonds, so the distortion and any relaxation energy include that rebonding, which may have a barrier.", "from the edges of Si₀.₇₅Ge₀.₂₅, eV": {"over_valence": 0.2, "under_conduction": 0.71}, "from the edges of Si, eV": {"over_valence": 0.47, "under_conduction": 0.66}, "eV in a cell of twice the area": 0.22}}, {"charges": "0/−1", "eV": {"HSE06": 0.88, "HISS": 1.11, "TASK": 0.73, "r²SCAN": 0.58}, "against Si₀.₇₅Ge₀.₂₅": {"in the gap": ["HSE06", "HISS", "TASK"], "over the conduction edge": ["r²SCAN"]}, "in_HSE06": {"both_charges_can_be_the_lowest": true, "mass_weighted_distortion_angstrom_root_u": 1.3, "from the edges of Si₀.₇₅Ge₀.₂₅, eV": {"over_valence": 0.88, "under_conduction": 0.03}, "from the edges of Si, eV": {"over_valence": 1.14, "under_conduction": -0.01}, "at the fixed atoms of charge −1": {"vertical_level_eV": 0.81, "relaxation_energy_eV": 0.06}, "eV in a cell of twice the area": 0.87}}], "U = E(q+1) + E(q−1) − 2E(q), in eV, by q": {"+1": {"HSE06": -0.3, "HISS": -0.29, "TASK": -0.24, "r²SCAN": -0.13}, "0": {"HSE06": 0.67, "HISS": 0.76, "TASK": 0.65, "r²SCAN": 0.45}}, "charge_states": [{"charge": "+2", "formation_energy_eV": {"HSE06": 3.35, "HISS": 3.48, "r²SCAN": 3.71}, "in_HSE06": {"net_spin_moment_mu_B": 0, "atoms": [{"atom": "Ge241", "bonds_angstrom": {"Si127": 2.389, "Ge106": 2.44, "Si121": 2.467, "Si117": 2.471}, "bond_angles_degrees": [106.9, 107.3, 108.0, 109.5, 111.9, 113.2], "iao_charge": -0.04}, {"atom": "Si92", "bonds_angstrom": {"Si90": 2.35, "Si81": 2.363, "Si109": 2.407, "Si117": 2.417}, "bond_angles_degrees": [108.3, 108.6, 109.0, 109.4, 110.1, 111.5], "iao_charge": 0.03, "iao_charge_in_the_clean_stack": 0.0}, {"atom": "Si102", "bonds_angstrom": {"Si109": 2.46, "Si121": 2.478, "Si130": 2.482, "Si117": 2.486}, "bond_angles_degrees": [107.4, 108.2, 109.0, 110.5, 110.8, 111.0], "iao_charge": 0.31, "iao_charge_in_the_clean_stack": 0.0}, {"atom": "Si97", "bonds_angstrom": {"Si82": 2.337, "Si107": 2.353, "Si87": 2.355, "Si117": 2.363}, "bond_angles_degrees": [106.6, 106.6, 108.7, 110.1, 111.0, 113.6], "iao_charge": 0.0, "iao_charge_in_the_clean_stack": 0.0}, {"atom": "Si112", "bonds_angstrom": {"Si110": 2.351, "Si122": 2.361, "Si130": 2.416, "Si117": 2.421}, "bond_angles_degrees": [107.0, 107.2, 108.3, 109.0, 112.1, 113.4], "iao_charge": 0.02, "iao_charge_in_the_clean_stack": 0.0}, {"atom": "Ge106", "bonds_angstrom": {"Si96": 2.382, "Si94": 2.392, "Si113": 2.394, "Ge241": 2.44}, "bond_angles_degrees": [105.8, 106.8, 109.5, 110.4, 111.9, 112.2], "iao_charge": -0.05, "iao_charge_in_the_clean_stack": -0.09}, {"atom": "Si117", "bonds_angstrom": {"Si97": 2.363, "Si92": 2.417, "Si112": 2.421, "Ge241": 2.471, "Si102": 2.486}, "iao_charge": 0.04, "iao_charge_in_the_clean_stack": 0.02}, {"atom": "Si121", "bonds_angstrom": {"Si136": 2.356, "Si132": 2.414, "Ge111": 2.466, "Ge241": 2.467, "Si102": 2.478}, "iao_charge": 0.05, "iao_charge_in_the_clean_stack": 0.02}], "new_bonds_angstrom": {"Si92–Si117": 2.42, "Si97–Si117": 2.36, "Si102–Si109": 2.46, "Si102–Si121": 2.48, "Si102–Si130": 2.48, "Ge106–Ge241": 2.44, "Si112–Si117": 2.42, "Si117–Ge241": 2.47, "Si121–Ge241": 2.47, "Si127–Ge241": 2.39}, "broken_bonds_angstrom": {"Si92–Si102": 2.82, "Si97–Si102": 4.85, "Si102–Si112": 2.77, "Ge106–Si117": 3.95, "Si117–Si121": 4.09, "Si117–Si127": 3.97}, "largest_move_of_a_host_atom_angstrom": {"within 5 Å": 2.42, "beyond": 0.12}, "included_correction_for_periodic_images_eV": 0.17, "near_atoms_angstrom": {"Si127": [0.54, -1.02, 0.95], "Ge241": [-1.27, -1.68, -0.47], "Si114": [2.3, -0.42, -0.49], "Si137": [-0.12, 0.79, 2.28], "Si117": [-1.89, 0.21, -1.94], "Si122": [-0.72, 2.6, 0.9], "Si107": [1.7, 1.39, -1.86], "Si112": [-2.55, 2.03, -0.48], "Si97": [-0.05, 0.77, -3.31], "Si118": [1.09, 3.21, -0.49], "Si134": [1.08, -2.89, 2.28], "Si102": [-3.78, -0.45, -0.47], "Si121": [-3.15, -2.35, 0.99], "Si104": [2.84, -2.25, -1.84], "Ge106": [-0.73, -3.56, -1.92], "Si142": [-1.94, 0.17, 3.65], "Si124": [4.07, 0.15, 0.94], "Si132": [-3.79, -0.44, 2.33], "Si94": [1.11, -2.87, -3.29], "Si130": [-4.39, 1.47, 0.98], "Si87": [0.47, -1.08, -4.67], "Si92": [-3.78, -0.45, -3.29], "Si110": [-3.21, 3.81, -1.86], "Si82": [-0.72, 2.58, -4.63], "Si113": [-0.13, -5.36, -0.46], "Si136": [-2.54, -4.19, 2.33], "Si96": [-2.62, -4.09, -3.27], "Ge111": [-5.04, -2.96, -0.47], "Si109": [-5.66, -1.08, -1.93], "Si81": [-3.17, -2.28, -4.66], "Si90": [-4.42, 1.38, -4.63]}}, "change of HSE06's formation energy in a cell of twice the area, eV": 0.0, "higher_forms_without_the_electronic_search": {"HSE06": [{"eV_higher": 0.06, "net_spin_moment_mu_B": 0, "new_bonds_angstrom": {"Si102–Ge241": 2.48, "Ge106–Ge241": 2.44, "Si107–Si117": 2.48, "Si117–Si122": 2.48, "Si121–Ge241": 2.39, "Si127–Ge241": 2.47}, "broken_bonds_angstrom": {"Ge106–Si117": 4.59, "Si117–Si121": 4.56}}], "r²SCAN": [{"eV_higher": 0.04, "net_spin_moment_mu_B": 0, "new_bonds_angstrom": {"Si102–Ge241": 2.47, "Ge106–Ge241": 2.44, "Si107–Si117": 2.46, "Si117–Si122": 2.47, "Si121–Ge241": 2.39, "Si127–Ge241": 2.47}, "broken_bonds_angstrom": {"Ge106–Si117": 4.6, "Si117–Si121": 4.57}}, {"eV_higher": 0.07, "net_spin_moment_mu_B": 0, "new_bonds_angstrom": {"Si102–Ge241": 2.5, "Si107–Ge241": 2.5, "Si122–Ge241": 2.5, "Si127–Ge241": 2.5}}]}}, {"charge": "+1", "formation_energy_eV": {"HSE06": 3.85, "HISS": 4.12, "r²SCAN": 3.97}, "in_HSE06": {"net_spin_moment_mu_B": 1, "atoms": [{"atom": "Ge241", "bonds_angstrom": {"Si127": 2.382, "Ge106": 2.45, "Si121": 2.514, "Si117": 2.541, "Si102": 2.548}, "iao_charge": -0.02}, {"atom": "Si92", "bonds_angstrom": {"Si90": 2.342, "Si81": 2.353, "Si109": 2.366, "Si117": 2.372}, "bond_angles_degrees": [107.9, 108.7, 109.1, 110.0, 110.2, 110.9], "iao_charge": 0.02, "iao_charge_in_the_clean_stack": 0.0}, {"atom": "Si102", "bonds_angstrom": {"Si117": 2.413, "Si121": 2.438, "Si130": 2.451, "Si112": 2.505, "Ge241": 2.548, "Si132": 2.579}, "iao_charge": 0.08, "iao_charge_in_the_clean_stack": 0.0}, {"atom": "Si97", "bonds_angstrom": {"Si82": 2.338, "Si117": 2.343, "Si107": 2.35, "Si87": 2.356}, "bond_angles_degrees": [104.6, 107.0, 108.4, 110.3, 111.7, 114.2], "iao_charge": 0.0, "iao_charge_in_the_clean_stack": 0.0}, {"atom": "Ge106", "bonds_angstrom": {"Si96": 2.384, "Si94": 2.396, "Si113": 2.399, "Ge241": 2.45}, "bond_angles_degrees": [105.0, 106.6, 109.6, 111.4, 111.7, 112.2], "iao_charge": -0.07, "iao_charge_in_the_clean_stack": -0.09}, {"atom": "Si117", "bonds_angstrom": {"Si97": 2.343, "Si92": 2.372, "Si102": 2.413, "Si112": 2.482, "Ge241": 2.541}, "iao_charge": 0.06, "iao_charge_in_the_clean_stack": 0.02}, {"atom": "Si121", "bonds_angstrom": {"Si136": 2.339, "Ge111": 2.422, "Si102": 2.438, "Si132": 2.442, "Ge241": 2.514}, "iao_charge": 0.07, "iao_charge_in_the_clean_stack": 0.02}, {"atom": "Si127", "bonds_angstrom": {"Si137": 2.343, "Si114": 2.35, "Si134": 2.356, "Ge241": 2.382}, "bond_angles_degrees": [106.4, 107.0, 109.2, 110.8, 111.4, 111.8], "iao_charge": 0.02, "iao_charge_in_the_clean_stack": 0.0}], "new_bonds_angstrom": {"Si92–Si117": 2.37, "Si97–Si117": 2.34, "Si102–Si121": 2.44, "Si102–Si130": 2.45, "Si102–Si132": 2.58, "Si102–Ge241": 2.55, "Ge106–Ge241": 2.45, "Si112–Si117": 2.48, "Si117–Ge241": 2.54, "Si121–Ge241": 2.51, "Si127–Ge241": 2.38}, "broken_bonds_angstrom": {"Si92–Si102": 3.09, "Si97–Si102": 4.71, "Ge106–Si117": 3.95, "Si117–Si121": 4.21, "Si117–Si127": 4.04}, "largest_move_of_a_host_atom_angstrom": {"within 5 Å": 2.48, "beyond": 0.16}, "hirshfeld_spins": {"Si102": 0.21, "Si130": 0.06, "Si117": 0.05, "Si112": 0.05}, "hyperfine_couplings_MHz": [{"atom": "Si102", "isotope": "Si-29", "isotropic": -69.8, "principal_values": [-137.5, -36.3, -35.6]}, {"atom": "Si130", "isotope": "Si-29", "isotropic": -59.0, "principal_values": [-66.0, -56.5, -54.4]}, {"atom": "Si117", "isotope": "Si-29", "isotropic": -49.2, "principal_values": [-57.9, -45.2, -44.6]}, {"atom": "Si121", "isotope": "Si-29", "isotropic": -39.9, "principal_values": [-45.4, -37.4, -36.8]}], "localised_orbitals": [{"eV": 0.17, "spin": "up", "filling": 1.0, "share_on_the_near_atoms": 0.49, "largest_shares": {"Si102": 0.2, "Si130": 0.05, "Si117": 0.05, "Si112": 0.04}}], "included_correction_for_periodic_images_eV": 0.04, "near_atoms_angstrom": {"Si127": [0.54, -1.02, 0.94], "Ge241": [-1.27, -1.68, -0.46], "Si114": [2.31, -0.43, -0.49], "Si137": [-0.13, 0.78, 2.27], "Si117": [-1.89, 0.21, -2.04], "Si122": [-0.72, 2.6, 0.9], "Si107": [1.72, 1.4, -1.86], "Si112": [-2.55, 2.02, -0.46], "Si97": [-0.01, 0.78, -3.32], "Si118": [1.1, 3.21, -0.49], "Si102": [-3.41, -0.32, -0.24], "Si134": [1.09, -2.89, 2.28], "Si104": [2.88, -2.24, -1.86], "Si121": [-3.18, -2.41, 1.0], "Ge106": [-0.73, -3.56, -1.94], "Si142": [-1.94, 0.17, 3.64], "Si124": [4.09, 0.16, 0.93], "Si132": [-3.78, -0.43, 2.31], "Si94": [1.12, -2.87, -3.29], "Si130": [-4.44, 1.52, 1.0], "Si87": [0.48, -1.08, -4.68], "Si92": [-3.78, -0.45, -3.31], "Si82": [-0.72, 2.58, -4.63], "Si113": [-0.13, -5.35, -0.46], "Si136": [-2.53, -4.21, 2.34], "Ge111": [-5.02, -2.96, -0.47], "Si96": [-2.63, -4.09, -3.28], "Si109": [-5.53, -1.04, -1.83], "Si81": [-3.18, -2.28, -4.67], "Si90": [-4.43, 1.37, -4.64]}}, "change of HSE06's formation energy in a cell of twice the area, eV": 0.0, "higher_forms_without_the_electronic_search": {"r²SCAN": [{"eV_higher": 0.03, "net_spin_moment_mu_B": 1, "new_bonds_angstrom": {"Si92–Si117": 2.43, "Si97–Si117": 2.35, "Si102–Si109": 2.4, "Si102–Ge120": 2.58, "Si102–Si130": 2.4, "Ge106–Ge241": 2.43, "Si112–Si117": 2.44, "Si117–Ge241": 2.43, "Si121–Ge241": 2.42, "Si127–Ge241": 2.39}, "broken_bonds_angstrom": {"Si97–Si102": 4.77, "Ge106–Si117": 3.9, "Si117–Si121": 4.0, "Si117–Si127": 3.93}}, {"eV_higher": 0.14, "net_spin_moment_mu_B": 1, "new_bonds_angstrom": {"Ge93–Ge241": 2.77, "Si97–Ge241": 2.48, "Si102–Ge241": 2.6, "Si107–Ge241": 2.58, "Si112–Ge241": 2.46, "Si118–Ge241": 2.46, "Si122–Ge241": 2.6}}, {"eV_higher": 0.28, "net_spin_moment_mu_B": 1, "new_bonds_angstrom": {"Si114–Ge241": 2.42, "Si117–Ge241": 2.32, "Si127–Si144": 2.59, "Si127–Ge241": 2.37, "Si137–Ge241": 2.44}, "broken_bonds_angstrom": {"Si114–Si127": 2.79, "Si117–Si127": 4.49, "Si127–Si137": 2.71}}]}}, {"charge": "0", "formation_energy_eV": {"HSE06": 4.06, "HISS": 4.48, "r²SCAN": 4.09}, "in_HSE06": {"net_spin_moment_mu_B": 0, "atoms": [{"atom": "Ge241", "bonds_angstrom": {"Si117": 2.365, "Si127": 2.463, "Si114": 2.523, "Si137": 2.545}, "bond_angles_degrees": [59.9, 60.6, 109.4, 112.0, 117.3, 117.4], "iao_charge": -0.12}, {"atom": "Si117", "bonds_angstrom": {"Si121": 2.327, "Si102": 2.356, "Ge241": 2.365, "Ge106": 2.374}, "bond_angles_degrees": [75.7, 111.7, 113.1, 114.1, 118.0, 118.6], "iao_charge": 0.01, "iao_charge_in_the_clean_stack": 0.02}, {"atom": "Si127", "bonds_angstrom": {"Si134": 2.332, "Ge241": 2.463, "Si137": 2.5, "Si114": 2.515}, "bond_angles_degrees": [60.9, 61.7, 111.2, 112.1, 116.7, 117.6], "iao_charge": -0.04, "iao_charge_in_the_clean_stack": 0.0}], "new_bonds_angstrom": {"Si114–Ge241": 2.52, "Si117–Ge241": 2.37, "Si127–Ge241": 2.46, "Si137–Ge241": 2.55}, "broken_bonds_angstrom": {"Si117–Si127": 4.0}, "largest_move_of_a_host_atom_angstrom": {"within 5 Å": 1.41, "beyond": 0.16}, "included_correction_for_periodic_images_eV": 0.0, "near_atoms_angstrom": {"Ge241": [0.0, 0.0, 0.0], "Si117": [-1.55, -1.68, -0.62], "Si127": [1.56, -0.78, 1.73], "Si114": [2.42, -0.38, -0.59], "Si137": [-0.16, 0.92, 2.37], "Si122": [-0.76, 2.64, 0.84], "Si102": [-2.11, 0.16, -1.98], "Si107": [1.65, 1.43, -1.91], "Si112": [-2.59, 1.97, -0.52], "Si97": [-0.18, 0.75, -3.25], "Si118": [1.09, 3.23, -0.49], "Si134": [1.14, -2.99, 2.37], "Si121": [-3.19, -2.27, 0.91], "Ge106": [-0.77, -3.52, -1.91], "Si104": [2.84, -2.28, -1.88], "Si142": [-1.97, 0.14, 3.64], "Si124": [4.11, 0.13, 0.96]}}, "change of HSE06's formation energy in a cell of twice the area, eV": 0.02, "higher_forms_without_the_electronic_search": {"HSE06": [{"eV_higher": 0.31, "net_spin_moment_mu_B": 0, "new_bonds_angstrom": {"Si102–Ge241": 2.4, "Ge106–Ge241": 2.43, "Si107–Si117": 2.37, "Si114–Si117": 2.37, "Si117–Si118": 2.35, "Si117–Si122": 2.4, "Si117–Si137": 2.43, "Si121–Ge241": 2.38, "Si127–Ge241": 2.38}, "broken_bonds_angstrom": {"Si102–Si117": 3.21, "Ge106–Si117": 5.15, "Si117–Si121": 5.13}}], "r²SCAN": [{"eV_higher": 0.13, "net_spin_moment_mu_B": 0, "new_bonds_angstrom": {"Si102–Ge241": 2.4, "Ge106–Ge241": 2.43, "Si107–Si117": 2.37, "Si114–Si117": 2.37, "Si117–Si118": 2.35, "Si117–Si122": 2.38, "Si117–Si137": 2.4, "Si121–Ge241": 2.38, "Si127–Ge241": 2.38}, "broken_bonds_angstrom": {"Si102–Si117": 3.36, "Ge106–Si117": 5.22, "Si117–Si121": 5.19}}, {"eV_higher": 0.18, "net_spin_moment_mu_B": 0, "new_bonds_angstrom": {"Si102–Ge241": 2.55, "Ge106–Ge241": 2.59, "Si117–Ge241": 2.46, "Si127–Ge241": 2.38}, "broken_bonds_angstrom": {"Si117–Si127": 4.0}}, {"eV_higher": 0.21, "net_spin_moment_mu_B": 0, "new_bonds_angstrom": {"Si97–Si117": 2.37, "Si102–Ge241": 2.57, "Ge106–Ge241": 2.42, "Si107–Si117": 2.39, "Si114–Si117": 2.38, "Si117–Ge241": 2.44, "Si121–Ge241": 2.38, "Si127–Ge241": 2.56}, "broken_bonds_angstrom": {"Ge106–Si117": 3.71, "Si117–Si121": 4.61}}, {"eV_higher": 0.31, "net_spin_moment_mu_B": 0, "new_bonds_angstrom": {"Si97–Ge241": 2.46, "Si102–Ge241": 2.43, "Si107–Ge241": 2.42, "Si112–Ge241": 2.43, "Si118–Ge241": 2.43, "Si122–Ge241": 2.42}}, {"eV_higher": 0.36, "net_spin_moment_mu_B": 0, "new_bonds_angstrom": {"Si97–Ge241": 2.42, "Si102–Ge241": 2.43, "Si107–Ge241": 2.43, "Si114–Ge241": 2.43, "Si117–Ge241": 2.43, "Si127–Ge241": 2.46}}]}}, {"charge": "−1", "formation_energy_eV": {"HSE06": 4.93, "HISS": 5.59, "r²SCAN": 4.67}, "in_HSE06": {"net_spin_moment_mu_B": 1, "atoms": [{"atom": "Ge241", "bonds_angstrom": {"Si117": 2.33, "Si114": 2.473, "Si127": 2.501, "Si137": 2.522}, "bond_angles_degrees": [58.8, 60.9, 107.2, 112.2, 118.5, 119.0], "iao_charge": -0.22}, {"atom": "Si117", "bonds_angstrom": {"Si121": 2.325, "Ge241": 2.33, "Si102": 2.358, "Ge106": 2.369}, "bond_angles_degrees": [75.2, 112.1, 113.7, 114.3, 117.5, 118.2], "iao_charge": 0.01, "iao_charge_in_the_clean_stack": 0.02}, {"atom": "Si127", "bonds_angstrom": {"Si134": 2.289, "Si137": 2.465, "Ge241": 2.501, "Si114": 2.519}, "bond_angles_degrees": [59.0, 61.0, 107.5, 112.0, 118.3, 119.0], "iao_charge": -0.14, "iao_charge_in_the_clean_stack": 0.0}], "new_bonds_angstrom": {"Si114–Ge241": 2.47, "Si117–Ge241": 2.33, "Si127–Ge241": 2.5, "Si137–Ge241": 2.52}, "broken_bonds_angstrom": {"Si117–Si127": 4.01}, "largest_move_of_a_host_atom_angstrom": {"within 5 Å": 1.4, "beyond": 0.15}, "hirshfeld_spins": {"Si127": 0.14, "Ge241": 0.12, "Si107": 0.04, "Si114": 0.04}, "hyperfine_couplings_MHz": [{"atom": "Si122", "isotope": "Si-29", "isotropic": -99.9, "principal_values": [-105.0, -97.9, -96.7]}, {"atom": "Si107", "isotope": "Si-29", "isotropic": -97.5, "principal_values": [-103.9, -94.9, -93.8]}, {"atom": "Si127", "isotope": "Si-29", "isotropic": -24.1, "principal_values": [-68.6, -2.4, -1.3]}, {"atom": "Si137", "isotope": "Si-29", "isotropic": 22.3, "principal_values": [20.9, 22.1, 23.8]}], "localised_orbitals": [{"eV": 0.11, "spin": "down", "filling": 1.0, "share_on_the_near_atoms": 0.54, "largest_shares": {"Si127": 0.16, "Ge241": 0.13, "Si134": 0.03, "Si114": 0.03}}, {"eV": 0.82, "spin": "up", "filling": 1.0, "share_on_the_near_atoms": 0.53, "largest_shares": {"Si127": 0.13, "Ge241": 0.11, "Si114": 0.04, "Si137": 0.04}}], "included_correction_for_periodic_images_eV": 0.05, "near_atoms_angstrom": {"Ge241": [-0.02, -0.06, -0.01], "Si117": [-1.56, -1.7, -0.63], "Si114": [2.36, -0.38, -0.56], "Si137": [-0.13, 0.86, 2.34], "Si127": [1.54, -0.86, 1.77], "Si122": [-0.74, 2.62, 0.87], "Si102": [-2.09, 0.16, -1.97], "Si107": [1.68, 1.42, -1.92], "Si112": [-2.56, 1.97, -0.51], "Si97": [-0.17, 0.74, -3.23], "Si118": [1.1, 3.21, -0.49], "Si134": [1.12, -3.02, 2.38], "Si121": [-3.2, -2.27, 0.92], "Si104": [2.83, -2.27, -1.86], "Ge106": [-0.78, -3.54, -1.91], "Si142": [-1.96, 0.14, 3.63], "Si124": [4.09, 0.13, 0.94]}}, "change of HSE06's formation energy in a cell of twice the area, eV": 0.0, "higher_forms_without_the_electronic_search": {"r²SCAN": [{"eV_higher": 0.06, "net_spin_moment_mu_B": 1, "new_bonds_angstrom": {"Si97–Ge241": 2.52, "Si102–Ge241": 2.49, "Si112–Ge241": 2.51, "Si117–Ge241": 2.32}, "broken_bonds_angstrom": {"Si102–Si117": 4.02}}]}}], "charges_tried_and_not_held": {"HSE06": {"−2": "an electron lay in the stack's own empty states, wholly or in part"}, "r²SCAN": {"−2": "an electron lay in the stack's own empty states, wholly or in part"}}, "agreement_of_the_functionals": {"formation_energies_of_one_sign": "4 of 4"}, "run_times": ["r²SCAN relaxation in our DFT code (240 atoms): 38 s on 16 vCPUs (AMD EPYC).", "search of the defect's forms with the learned potential PET-MAD, 2 runs (241 atoms): 253 to 302 s each on 16 vCPUs (AMD EPYC).", "r²SCAN single point with a search for lower states in our DFT code (240 atoms): 121 s on 16 vCPUs (AMD EPYC).", "r²SCAN rough single points on the proposed forms in our DFT code, 5 runs (241 atoms): 33 to 153 s each on 16 vCPUs (AMD EPYC 9755, Intel Xeon 6975P-C).", "r²SCAN relaxation in our DFT code, 35 runs (240 to 241 atoms): 9 to 26 s each on one H100.", "relaxations with a learned potential, and not DFT, 8 runs (241 atoms): 6 to 12 s each on one shared H100.", "r²SCAN single point with a search for lower states in our DFT code, 4 runs (241 atoms): 11 to 16 s each on one H100.", "HSE06 relaxation in our DFT code, 2 runs (240 to 480 atoms): 15 to 34 s each on one H200.", "HSE06 single point with a search for lower states in our DFT code (240 atoms): 36 s on one H200.", "HSE06 relaxation in our DFT code, 12 runs (241 to 481 atoms): 14 to 104 s each on one H100.", "HSE06 single point with a search for lower states in our DFT code, 6 runs (241 atoms): 36 to 50 s each on one H100.", "HISS single point with a search for lower states in our DFT code, 4 runs (241 atoms): 49 to 57 s each on one H100.", "HISS single point with a search for lower states in our DFT code (240 atoms): 59 s on one H200.", "TASK single point with a search for lower states in our DFT code, 4 runs (241 atoms): 12 to 15 s each on one H100.", "TASK single point with a search for lower states in our DFT code (240 atoms): 140 s on 16 vCPUs (AMD EPYC)."]}